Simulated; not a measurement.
{"formula": "GaAlAs2", "space_group": "I-42d", "property": "quasiparticle band gap", "method": {"name": "G₀W₀ from r²SCAN, without phonons or spin–orbit coupling, but for the values that name the coupling", "program": "dft", "known_error": "In our tests on 44 semiconductors without heavy atoms, none an oxide, G₀W₀ from r²SCAN missed the measured band gap by 0.15 eV on average, and was more often too wide."}, "notes": ["For the gap with spin–orbit coupling, each band edge is moved as the coupling moves it in r²SCAN.", "The DFT code gives the quasiparticle levels, and our own scripts extrapolate them in plane waves and k-points and interpolate them onto a denser mesh of k-points.", "Coordinates of k are in the reciprocal axes of the conventional cell."], "caution": "Some of these results are doubtful; see the notes after them.", "structure": {"cell": {"a": 5.672, "c": 11.349}, "sites": [["Ga", "4a", 0, 0, 0], ["Al", "4b", 0, 0, 0.5], ["As", "8d", 0.2501, 0.25, 0.125]], "relaxed_in": "r²SCAN", "starting_structure": "a calculated one from the Alexandria database"}, "values": {"band_gap_eV": 2.32, "gap_type": "indirect, but nearly direct", "valence_top_at": "Γ", "conduction_bottom_at": "zone-boundary point k = (0, 0, 1)", "least_direct_gap_eV": 2.35, "least_direct_gap_at": "Γ", "numerical_error_eV": 0.07, "quasiparticle_weight_at_valence_top": 0.78, "quasiparticle_weight_at_conduction_bottom": 0.8, "gap_between_the_same_states_in_r²SCAN_eV": 1.81, "gap_between_the_same_states_with_bare_exchange_eV": 6.8, "band_gap_with_spin_orbit_eV": 2.22, "least_direct_gap_with_spin_orbit_eV": 2.25}, "ground_state": {"method": "r²SCAN", "program": "dft", "energy_above_hull_meV_per_atom": 4, "band_gap_eV": 1.79, "magnetic_order": "none"}, "notes_on_the_results": {"notes": ["Other k-points, in another valley or along a flat band, lie so near an edge in energy that whether the gap is direct is too close to tell. Taken at face value, the conduction band is 0.03 eV higher at Γ than at the zone-boundary point k = (0, 0, 1).", "In r²SCAN the conduction-band bottom is at Γ, where G₀W₀'s band is too near its own bottom to tell which is lower.", "On 75 k-points, with the screening and the empty bands cut off at 100 eV, G₀W₀'s gap is an unconverged 2.09 eV. Extrapolating the mesh, from 32 and 75 points, changes that by +0.03 eV. Extrapolating the basis, by runs with harder PAW files and cutoffs of up to 260 eV on a coarser mesh, and by a remainder that is fitted to higher cutoffs in small cells, changes it by +0.20 eV. The numerical error is about ±0.07 eV, mostly from the basis."]}, "run_times": {"this_property": ["G₀W₀@r²SCAN quasiparticle energies with their ground state, 6 runs (8 atoms): from 13 s (4 k-points, 461 bands, 100 eV screening cutoff) to 78 s (4 k-points, 1,800 bands, 260 eV screening cutoff) on 4 vCPUs (AMD EPYC), summing to 3.8 min.", "G₀W₀@r²SCAN quasiparticle energies with their ground state (8 atoms, 75 k-points, 461 bands, 100 eV screening cutoff): 22 s on 16 vCPUs (AMD EPYC).", "r²SCAN single point with band energies (8 atoms, 75 k-points, bands at 15 k-points): 6 s on 4 vCPUs (AMD EPYC).", "r²SCAN+SOC single point with band energies (8 atoms, 75 k-points, with a search for the band edges over many further k-points): 12 s on 16 vCPUs (AMD EPYC).", "Together these used 25 vCPU-minutes."]}}